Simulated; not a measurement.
{"formula": "Li4TaNb3O12", "space_group": "R3", "property": "infrared spectrum", "method": {"name": "r²SCAN, from the harmonic vibrations at Γ and the Born charges", "program": "dft", "known_error": "In our tests of r²SCAN on 200 measured infrared and Raman lines of 41 crystals, half of the frequencies were within 1.6% and nine in ten within 7%, soft ones worst, but no intensity was compared with a measurement."}, "notes": ["By symmetry, the optical modes are 19A + 19E, seen in both Raman and infrared spectra.", "The lines are at their harmonic, transverse frequencies. Stability away from Γ wasn't calculated. Intensities are areas, averaged over directions and for a mole of the formula as it's written. A relative one has the largest as 100. Brackets give the direction of the field that is absorbed. Only the main shares of the kinetic energy are given. A line with no motion named may still stretch bonds.", "The values leave out spin–orbit coupling.", "The remaining notes are on the crystal's structure and ground state.", "In a wide-gap oxide of Ti, V, Nb, Ta, Mo or W, the gap in r²SCAN is typically 0 to 15% below the measured edge of absorption, by our tests."], "structure": {"cell": {"a": 5.137, "c": 27.725}, "sites": [["Li", "3a", 0, 0, 0], ["Li", "3a", 0, 0, 0.248], ["Li", "3a", 0, 0, 0.4984], ["Li", "3a", 0, 0, 0.7486], ["Ta", "3a", 0, 0, 0.3573], ["Nb", "3a", 0, 0, 0.1076], ["Nb", "3a", 0, 0, 0.6077], ["Nb", "3a", 0, 0, 0.8577], ["O", "9b", 0.0099, 0.3783, 0.4732], ["O", "9b", 0.0105, 0.6318, 0.723], ["O", "9b", 0.0101, 0.6316, 0.2232], ["O", "9b", 0.0108, 0.3799, 0.9732]], "relaxed_in": "r²SCAN", "starting_structure": "an ordered model of a disordered alloy, made by putting other elements into a structure from the Materials Project or the Crystallography Open Database and relaxing it with the learned potential PET-OMat"}, "values": {"infrared_active_lines": 38, "strongest_line_cm-1": 577, "its_intensity_km_per_mol": 8322, "total_intensity_km_per_mol": 30554, "highest_polar_longitudinal_frequency_cm-1": 898, "lines": [{"frequency_cm-1": 126, "symmetry": "E (⊥ c)", "relative_intensity": 1, "raman_active": true, "kinetic_energy": "Ta 42%, O 27%, Nb 26%"}, {"frequency_cm-1": 142, "symmetry": "E (⊥ c)", "relative_intensity": 0, "raman_active": true, "kinetic_energy": "Nb 58%, O 37%"}, {"frequency_cm-1": 154, "symmetry": "E (⊥ c)", "relative_intensity": 49, "raman_active": true, "kinetic_energy": "O 65%, Nb 28%"}, {"frequency_cm-1": 171, "symmetry": "A (∥ c)", "relative_intensity": 0, "raman_active": true, "kinetic_energy": "Ta 51%, Nb 26%"}, {"frequency_cm-1": 194, "symmetry": "A (∥ c)", "relative_intensity": 0, "raman_active": true, "kinetic_energy": "Nb 66%, Li 18%, O 16%"}, {"frequency_cm-1": 213, "symmetry": "A (∥ c)", "relative_intensity": 0, "raman_active": true, "kinetic_energy": "Li 45%, Nb 41%"}, {"frequency_cm-1": 223, "symmetry": "E (⊥ c)", "relative_intensity": 1, "raman_active": true, "kinetic_energy": "O 53%, Nb 29%"}, {"frequency_cm-1": 242, "symmetry": "E (⊥ c)", "relative_intensity": 1, "raman_active": true, "kinetic_energy": "O 74%"}, {"frequency_cm-1": 243, "symmetry": "A (∥ c)", "relative_intensity": 55, "raman_active": true, "kinetic_energy": "O 69%, Nb 19%"}, {"frequency_cm-1": 246, "symmetry": "E (⊥ c)", "relative_intensity": 0, "raman_active": true, "kinetic_energy": "O 72%, Nb 18%"}, {"frequency_cm-1": 264, "symmetry": "E (⊥ c)", "relative_intensity": 39, "raman_active": true, "kinetic_energy": "O 89%"}, {"frequency_cm-1": 267, "symmetry": "A (∥ c)", "relative_intensity": 0, "raman_active": true, "kinetic_energy": "Li 74%, O 22%"}, {"frequency_cm-1": 274, "symmetry": "A (∥ c)", "relative_intensity": 0, "raman_active": true, "kinetic_energy": "Li 63%, O 29%"}, {"frequency_cm-1": 279, "symmetry": "A (∥ c)", "relative_intensity": 0, "raman_active": true, "kinetic_energy": "Li 63%, O 28%"}, {"frequency_cm-1": 305, "symmetry": "A (∥ c)", "relative_intensity": 0, "raman_active": true, "kinetic_energy": "O 52%, Li 34%"}, {"frequency_cm-1": 319, "symmetry": "E (⊥ c)", "relative_intensity": 29, "raman_active": true, "kinetic_energy": "O 50%, Nb 24%, Li 22%"}, {"frequency_cm-1": 346, "symmetry": "A (∥ c)", "relative_intensity": 0, "raman_active": true, "kinetic_energy": "O 85%"}, {"frequency_cm-1": 348, "symmetry": "A (∥ c)", "relative_intensity": 0, "raman_active": true, "kinetic_energy": "O 87%"}, {"frequency_cm-1": 350, "symmetry": "A (∥ c)", "relative_intensity": 0, "raman_active": true, "kinetic_energy": "O 89%"}, {"frequency_cm-1": 352, "symmetry": "E (⊥ c)", "relative_intensity": 9, "raman_active": true, "kinetic_energy": "Li 73%, O 21%"}, {"frequency_cm-1": 363, "symmetry": "E (⊥ c)", "relative_intensity": 13, "raman_active": true, "kinetic_energy": "Li 70%, O 23%"}, {"frequency_cm-1": 366, "symmetry": "E (⊥ c)", "relative_intensity": 0, "raman_active": true, "kinetic_energy": "Li 67%, O 23%"}, {"frequency_cm-1": 375, "symmetry": "E (⊥ c)", "relative_intensity": 4, "raman_active": true, "kinetic_energy": "Li 80%"}, {"frequency_cm-1": 395, "symmetry": "E (⊥ c)", "relative_intensity": 0, "raman_active": true, "kinetic_energy": "O 82%, Li 16%"}, {"frequency_cm-1": 398, "symmetry": "E (⊥ c)", "relative_intensity": 0, "raman_active": true, "kinetic_energy": "O 81%, Li 17%"}, {"frequency_cm-1": 400, "symmetry": "A (∥ c)", "relative_intensity": 0, "raman_active": true, "kinetic_energy": "O 66%, Nb 24%"}, {"frequency_cm-1": 438, "symmetry": "E (⊥ c)", "relative_intensity": 3, "raman_active": true, "kinetic_energy": "O 98%"}, {"frequency_cm-1": 453, "symmetry": "A (∥ c)", "relative_intensity": 0, "raman_active": true, "kinetic_energy": "O 78%"}, {"frequency_cm-1": 461, "symmetry": "A (∥ c)", "relative_intensity": 0, "raman_active": true, "kinetic_energy": "O 71%, Nb 16%"}, {"frequency_cm-1": 468, "symmetry": "A (∥ c)", "relative_intensity": 0, "raman_active": true, "kinetic_energy": "O 72%, Nb 18%"}, {"frequency_cm-1": 577, "symmetry": "E (⊥ c)", "relative_intensity": 100, "raman_active": true, "kinetic_energy": "O 95%", "motion": "stretches Nb–O"}, {"frequency_cm-1": 619, "symmetry": "A (∥ c)", "relative_intensity": 53, "raman_active": true, "kinetic_energy": "O 97%", "motion": "stretches Nb–O"}, {"frequency_cm-1": 620, "symmetry": "E (⊥ c)", "relative_intensity": 0, "raman_active": true, "kinetic_energy": "O 89%", "motion": "stretches Nb–O"}, {"frequency_cm-1": 626, "symmetry": "E (⊥ c)", "relative_intensity": 3, "raman_active": true, "kinetic_energy": "O 90%", "motion": "stretches Nb–O"}, {"frequency_cm-1": 667, "symmetry": "E (⊥ c)", "relative_intensity": 3, "raman_active": true, "kinetic_energy": "O 88%", "motion": "stretches Nb–O"}, {"frequency_cm-1": 869, "symmetry": "A (∥ c)", "relative_intensity": 0, "raman_active": true, "kinetic_energy": "O 93%", "motion": "stretches Nb–O"}, {"frequency_cm-1": 876, "symmetry": "A (∥ c)", "relative_intensity": 0, "raman_active": true, "kinetic_energy": "O 93%", "motion": "stretches Nb–O"}, {"frequency_cm-1": 898, "symmetry": "A (∥ c)", "relative_intensity": 0, "raman_active": true, "kinetic_energy": "O 98%", "motion": "stretches Nb–O and Ta–O"}]}, "ground_state": {"method": "r²SCAN", "program": "dft", "energy_above_hull_meV_per_atom": 1, "magnetic_order": "none"}, "notes_on_the_results": {"notes": ["The Born charges, as means over directions and each element's atoms, are 1.13 for Li, 7.02 for Ta, 7.00 for Nb and −2.71 for O."]}, "run_times": {"this_property": ["r²SCAN DFPT Γ-point phonons, permittivity and Born charges with their ground state (20 atoms, 49 k-points, 49-point k-mesh for the density and further k-points of its own for the field's response): 37 s on 16 vCPUs (AMD EPYC)."]}}